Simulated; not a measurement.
{"formula": "TiNiP", "space_group": "P2_1/m", "property": "relaxed structure and formation energy", "method": {"name": "r²SCAN", "program": "dft", "known_error": "On compounds other than oxides and halides in our tests, it missed measured formation enthalpies by 0.06 eV per atom and volumes by 1.6% on average. Its competing phases and elements may have used any of our builds. Put on one zero, their energies agreed within 0.13 meV per atom in nine of ten, but about one magnetic run in fifty ended in another state."}, "notes": ["A learned potential took the relaxation's first steps, and DFT finished it. No distortion of lower symmetry was looked for, except any that an order of spins or orbitals brings, so the crystal may be unstable against one.", "The hull is built from a list of measured and predicted phases of these elements, in the same method. Most of those were relaxed by a learned potential and then loosely by DFT, which in a few left the potential's cell as it was.", "In our tests the cohesive energies of 22 transition metals missed by 0.4 eV per atom on average, and a compound carries its elements' errors in proportion.", "The states at the Fermi level are averaged over about 0.1 eV.", "A label such as Ti1 counts that element's sites, in the structure's order.", "The formation energy is relative to ω-Ti (lower in r²SCAN than its usual form), ferromagnetic fcc Ni and black P (measured enthalpies usually start from red P or else from white P, which lies higher)."], "structure": {"cell": {"a": 6.033, "b": 3.554, "c": 10.361, "beta": 90.57}, "sites": [["Ti", "2e", 0.0265, 0.25, 0.1158], ["Ti", "2e", 0.1533, 0.25, 0.4216], ["Ti", "2e", 0.5305, 0.25, 0.2097], ["Ni", "2e", 0.1302, 0.25, 0.703], ["Ni", "2e", 0.5095, 0.25, 0.587], ["Ni", "2e", 0.648, 0.25, 0.956], ["P", "2e", 0.2673, 0.25, 0.9165], ["P", "2e", 0.7386, 0.25, 0.412], ["P", "2e", 0.7677, 0.25, 0.7483]], "relaxed_in": "r²SCAN", "before_relaxation": {"source": "a calculated one from the Alexandria database", "space_group": "P2_1/m", "cell": {"a": 6.07, "b": 3.574, "c": 10.424, "beta": 90.57}, "sites": [["Ti", "2e", 0.0275, 0.25, 0.116], ["Ti", "2e", 0.1535, 0.25, 0.4208], ["Ti", "2e", 0.5312, 0.25, 0.2104], ["Ni", "2e", 0.13, 0.25, 0.7032], ["Ni", "2e", 0.5089, 0.25, 0.5873], ["Ni", "2e", 0.6477, 0.25, 0.9564], ["P", "2e", 0.2658, 0.25, 0.9161], ["P", "2e", 0.7402, 0.25, 0.4128], ["P", "2e", 0.7669, 0.25, 0.7487]]}}, "values": {"formation_energy_eV_per_atom": -1.109, "energy_above_hull_meV_per_atom": 22, "cohesive_energy_eV_per_atom": 5.35, "band_gap_eV": 0.0, "states_at_fermi_level_per_eV_per_atom": 0.74, "unenhanced_sommerfeld_coefficient_mJ_per_K2_per_mol_of_atoms": 1.74, "density_g_per_cm3": 6.17, "volume_Å3_per_atom": 12.34, "magnetic_order": "none", "dimensions_of_bonding": 3, "is_polar": false, "nearest_neighbours_Å": {"Ni–P": 2.24, "Ti–P": 2.43}, "neighbours": {"Ti1": "5 P (2 at 2.53, 1 at 2.54 and 2 at 2.58 Å), 5 Ni (4 at 2.76 and 1 at 2.81 Å) and 5 Ti at 3.00 to 3.25 Å", "Ti2": "5 P (1 at 2.50, 2 at 2.55 and 2 at 2.56 Å), 6 Ni at 2.70 to 2.92 Å and 4 Ti (2 at 3.05, 1 at 3.18 and 1 at 3.25 Å)", "Ti3": "5 P (1 at 2.43, 2 at 2.53 and 2 at 2.57 Å), 7 Ni at 2.69 to 2.85 Å and 3 Ti (1 at 3.16 and 2 at 3.18 Å) [1 more P at 3.41 Å]", "Ni1": "4 P (1 at 2.24, 2 at 2.29 and 1 at 2.35 Å), 1 Ni at 2.60 Å and 7 Ti at 2.76 to 2.92 Å [NiP₄ tetrahedron, angles 98 to 117°]", "Ni2": "4 P (1 at 2.27, 1 at 2.29 and 2 at 2.32 Å), 3 Ni (2 at 2.53 and 1 at 2.60 Å) and 5 Ti (2 at 2.70, 1 at 2.73 and 2 at 2.77 Å) [NiP₄ tetrahedron, angles 100 to 116°]", "Ni3": "4 P (2 at 2.27, 1 at 2.28 and 1 at 2.33 Å), 2 Ni at 2.69 Å and 6 Ti at 2.69 to 2.81 Å [NiP₄ tetrahedron, angles 99 to 119°]", "P1": "4 Ni (2 at 2.27, 1 at 2.33 and 1 at 2.35 Å) and 5 Ti (4 at 2.53 and 1 at 2.54 Å)", "P2": "5 Ni (3 at 2.29 and 2 at 2.32 Å) and 4 Ti (1 at 2.43, 1 at 2.50 and 2 at 2.56 Å)", "P3": "3 Ni (1 at 2.24, 1 at 2.27 and 1 at 2.28 Å) and 6 Ti (2 at 2.55, 2 at 2.57 and 2 at 2.58 Å) [PNi₃Ti₆ tricapped trigonal prism]"}, "lowest_mixture_of_other_formulas": [{"formula": "Ti3Ni5P4", "space_group": "Pm", "share_of_atoms": 0.714, "formation_energy_eV_per_atom": -0.972, "structure_is_by_analogy": true}, {"formula": "Ti3P2", "space_group": "Pnma", "share_of_atoms": 0.238, "formation_energy_eV_per_atom": -1.274, "structure_is_by_analogy": true}, {"formula": "TiNi3", "space_group": "P6_3/mmc", "share_of_atoms": 0.048, "formation_energy_eV_per_atom": -0.465, "structure_is_from": "the Materials Project"}], "energy_above_that_mixture_meV_per_atom": -90}, "notes_on_the_results": {"notes": ["Through its 5 P, Ti1 shares edges with 7 Ti and 5 Ni, and corners with 8 Ti (Ti–P–Ti 135 to 140°) and 8 Ni. Through its 5 P, Ti2 shares edges with 6 Ti and 6 Ni, and corners with 7 Ti (Ti–P–Ti 123 to 140°) and 9 Ni. Through its 5 P, Ti3 shares edges with 5 Ti and 7 Ni, and corners with 11 Ti (Ti–P–Ti 123 to 140°) and 5 Ni. Through its 4 P, Ni1 shares edges with 7 Ti and 1 Ni, and corners with 5 Ti and 11 Ni (Ni–P–Ni 102 to 145°). Through its 4 P, Ni2 shares edges with 5 Ti and 3 Ni, and corners with 8 Ti and 8 Ni (Ni–P–Ni 100 to 145°). Through its 4 P, Ni3 shares edges with 6 Ti and 2 Ni, and corners with 9 Ti and 7 Ni (Ni–P–Ni 103 to 128°).", "The crystal lies 22 meV per atom above another structure of this formula, one from the Materials Project in space group Pnma. That structure has a formation energy of −1.131 eV per atom and 12.3 Å³ per atom, and is listed with 12 atoms in its primitive cell. On its own mesh of k-points, that structure's gap is zero in r²SCAN. The Materials Project or the COD lists a sample in that space group.", "No lower state came from starting with parallel or opposed spins."]}, "run_times": {"relaxation_and_ground_state": ["The learned potential PET-OMat, first guess at the structure, which DFT may not use (18 atoms): 11 s on 4 vCPUs (AMD EPYC).", "r²SCAN single point (18 atoms, 48 k-points, spin-polarised): 49 s on 4 vCPUs (Intel Xeon).", "r²SCAN single point, 12 runs: from 7 s (18 atoms, 150 k-points, light settings) to 80 s (36 atoms, 84 k-points, spin-polarised, light settings) on 16 vCPUs (Intel Xeon), summing to 5.7 min.", "r²SCAN relaxation (18 atoms, 180 k-points, 5 steps): 22 s on 16 vCPUs (Intel Xeon).", "r²SCAN single point with band energies (18 atoms, 192 k-points, bands at 291 k-points): 52 s on 16 vCPUs (Intel Xeon).", "Together these used 1.9 vCPU-hours."]}}